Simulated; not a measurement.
{"property": "adsorption energy", "adsorbate": "OH", "adsorbate_name": "hydroxyl radical", "adsorbate_formula": "HO", "surface": "Mo(110), with half a layer of O in threefold hollows (2×1)", "series": ["Adsorption of the radicals CH3, NH2, OH and F on Mo(110), with half a layer of O in threefold hollows (2×1), changing the element", "Adsorption of OH on metals with adsorbed O, changing the metal, with its usual cover of O", "Adsorption of OH on the metals, nitrides and oxides that meet in selective deposition, changing the surface"], "definition": "The energy of the slab with one adsorbate, less those of the relaxed clean slab and the free adsorbate, so that a negative one means binding. It has no zero-point, thermal or spin–orbit term.", "method": "Plane-wave PAW DFT, with a dipole correction and Gaussian smearing of 0.2 eV, extrapolated to none. r²SCAN+rVV10 relaxed the slabs at a cutoff of 570 eV with a Γ-centred 3×3 mesh. rev-vdW-DF2, vdW-DF2 and RPBE each relaxed the lowest structure and its references again, with no search of its own (so a looser form may be lower in it) and with the slab scaled to its own lattice, at 510 eV (570 for vdW-DF2). The free adsorbate is in a box, at Γ with 0.01 eV of smearing. The DFT code's cutoffs are the middle of a smooth edge, and its single points have its search for lower electronic states. The slab's runs have no spin, and that with the adsorbate was tested for a magnetic state.", "slab": "The slab was cut from the bulk crystal, with 4 atomic layers. The lowest 2 are held at the bulk's places. Its cell has 64 Mo and 8 O, and one adsorbate on one side, which is 0.89 per nm².", "search": "The learned potential PET-MAD with D3 and another learned potential proposed poses from 208 starts and 24 further moves. DFT took a few steps in 10 trials, and went on to relax 3. The search was for the whole molecule, and didn't look for its reactions, whose products may lie much lower. Starts were put in contact, so a barrier may lie between the gas and a structure here.", "known_errors": "This sort of face wasn't checked against measurements. On others r²SCAN+rVV10 mostly bound small adsorbates too strongly, with mean errors of 23% for atoms, radicals and CO on bare metals, 31% for other molecules there and 41% on bare conducting compounds. Against the RPA on its own structures, on Cu, Ru, Mo and TiN, r²SCAN+rVV10 bound molecules more strongly by 0.42 eV on average (44%, in 38 cases), and atoms and radicals by 0.45 eV (12%, in 17). rev-vdW-DF2 did so by 21% and 13%. In 70 random cases, two searches that were at least as thorough as this one differed by over 0.05 eV in five (by up to 1.2 eV, or about 50%), and in a sixth only one of them found a minimum with the molecule whole. So a lower structure is missed in a few per cent or more. In 25 cases, 1.3 to 2 times the area moved the energy by 0.02 eV on average (1%), and 0.19 at most. On ten metallic faces two more held layers moved CO's and O's energies by 0.06 eV on average (2%), and by 0.13 at most.", "notes": ["The pattern of O is borrowed from W(110)."], "adsorption_energy_eV": {"r²SCAN+rVV10": -4.28, "rev-vdW-DF2": -4.28, "vdW-DF2": -3.79, "RPBE": -3.58}, "agreement": "The 4 functionals agree on the sign. They span 0.70 eV, or 16% of r²SCAN+rVV10's value.", "in_r²SCAN+rVV10": {"geometry": {"about": "A bond here is a distance within 0.4 Å of the sum of two covalent radii, or 0.3 Å with H.", "binding": "Its O is bonded to 3 Mo of the surface, in a hollow with no atom of the next layer beneath it.", "bonds_to_the_surface": {"adsorbate O to surface Mo (which had 1 O among its neighbours)": {"ang": [2.1, 2.23], "bond_index_ICOBI": [0.38, 0.27]}, "adsorbate O to surface Mo (which had 2 O among its neighbours)": {"ang": [2.24], "bond_index_ICOBI": [0.24]}}, "height_of_its_lowest_O_over_the_outermost_O_ang": 0.27, "its_most_changed_bonds_free_and_adsorbed_ang": {"O–H": [[0.973, 0.968]]}, "largest_move_in_the_slab_but_for_H_ang": {"Mo": 0.09}, "shortest_distance_to_its_periodic_images_ang": 10.69}, "parts_of_the_energy_eV": {"straining_the_slab": 0.16, "straining_the_adsorbate": 0.01, "joining_the_two_in_those_shapes": -4.45}, "rVV10's_term_within_the_whole_eV": -0.16, "bader_charges_e": {"net_on_the_adsorbate's_atoms": -0.6, "at_its_closest_bonds_before_and_after": {"surface Mo (which had 1 O among its neighbours)": [0.37, 0.63], "adsorbate O": [-0.56, -1.22], "surface Mo (which had 2 O among its neighbours)": [0.62, 0.81]}}, "dipole_of_the_free_adsorbate_debye": 1.64, "work_function_clean_and_covered_eV": [5.17, 4.86], "d_band_centre_of_the_clean_site_from_the_fermi_level_eV": {"Mo": -0.37}, "moments_muB": {"free_adsorbate": 1.0, "clean_slab": 0.0, "slab_with_the_adsorbate": 0.0, "of_which_on_the_adsorbate_by_hirshfeld": 0.0}, "vibrations": {"about": "Harmonic and unscaled. The slab is fixed but for atoms bonded to the adsorbate (unless 6.5 or more times as heavy as their partner), so some modes are partly the slab's. The zero-point change is with all of it fixed. The adsorbed list has only modes with over 12% of their kinetic energy on the adsorbate. Modes against the surface are rough, and those under 100 cm⁻¹ aren't listed.", "free_per_cm": [3716], "adsorbed_per_cm": [3707, 666, 600, 491, 326, 243, 163, 149], "change_of_zero_point_energy_on_adsorption_eV": 0.14}, "other_relaxed_structures": [{"binding": "Its O is bonded to 3 Mo of the surface, in a hollow with no atom of the next layer beneath it. Within the slab 2 Mo–O bonds opened and 2 Mo–O bonds formed.", "closest_bonds": ["adsorbate O to surface Mo (which had 2 O among its neighbours), 2.10 Å", "adsorbate O to surface Mo (which had 2 O among its neighbours), 2.16 Å"], "energy_from_the_same_zero_eV": -4.19}], "structure": {"about": "In Å, from the slab's nearest atom, with z along the outward normal.", "cell_ang": [[10.891, 0.0, 0.0], [-3.63, 10.268, 0.0], [0.0, 0.0, 25.0]], "adsorbate": ["O -1.22 0.96 1.42", "H -0.98 0.93 2.36"], "nearest_atoms_of_the_slab": ["Mo 0.00 0.00 0.00", "Mo -1.02 2.68 0.01", "Mo -2.68 -0.02 0.04", "O 1.44 0.88 1.17", "O -4.09 0.94 1.15", "O 0.50 3.48 1.17", "Mo -3.61 2.56 0.00", "O -3.16 -1.67 1.17", "Mo -1.77 1.29 -2.21", "Mo 1.88 2.52 0.03", "Mo -1.75 -2.59 0.03"]}}, "as_the_other_functionals_relaxed_it": {"rev-vdW-DF2": {"lattice_longer_by_percent": 0.1, "bond_from_its_O_to_Mo_ang": 2.1}, "vdW-DF2": {"lattice_longer_by_percent": 2.7, "bond_from_its_O_to_Mo_ang": 2.16}, "RPBE": {"lattice_longer_by_percent": 1.0, "bond_from_its_O_to_Mo_ang": 2.13}}, "orbital_levels_from_the_vacuum_eV": {"about": "An empty level within 1.2 eV of the vacuum is left out.", "r²SCAN+rVV10": {"free_adsorbate": {"highest_filled": -7.69, "lowest_empty": -5.34}}}, "runs_below": "They are those on the slab with its adsorbate, and any that ran out of memory. The references' had like inputs, and are left out with their warnings. The first steps were stopped after six on purpose, which the DFT code can call a failure.", "run_times": ["relaxations with a learned potential, and not DFT (74 atoms): 19 s on one shared H100.", "search for poses with the learned potential PET-MAD-S 1.6.0 and D3 (74 atoms): 335 s on 16 vCPUs (AMD EPYC).", "r²SCAN+rVV10 first steps from several poses in the DFT code, 2 runs (74 atoms): 1,596 to 1,963 s each on 16 vCPUs (AMD EPYC).", "r²SCAN+rVV10 first steps from several poses in the DFT code (74 atoms): 808 s on 8 vCPUs (AMD EPYC).", "r²SCAN+rVV10 relaxation (74 atoms): 716 s on 8 vCPUs (AMD EPYC).", "r²SCAN+rVV10 forces at displaced structures, for vibrations, in the DFT code (74 atoms): 3,779 s on 8 vCPUs (AMD EPYC).", "r²SCAN+rVV10 single point (74 atoms): 1,121 s on 16 vCPUs (AMD EPYC).", "r²SCAN+rVV10 single point (74 atoms): 581 s on 8 vCPUs (AMD EPYC).", "run in the DFT code that needed more memory: 453 s on 8 vCPUs (AMD EPYC).", "rev-vdW-DF2 relaxation (74 atoms): 259 s on 8 vCPUs (AMD EPYC).", "rev-vdW-DF2 single point (74 atoms): 215 s on 8 vCPUs (Intel Xeon).", "vdW-DF2 relaxation (74 atoms): 323 s on 8 vCPUs (AMD EPYC).", "vdW-DF2 single point (74 atoms): 151 s on 8 vCPUs (AMD EPYC).", "RPBE relaxation (74 atoms): 238 s on 8 vCPUs (AMD EPYC).", "RPBE single point (74 atoms): 116 s on 8 vCPUs (AMD EPYC)."]}